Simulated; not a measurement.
{"formula": "Na2Os2O7", "space_group": "Imma", "property": "magnetic ground state among collinear orders", "method": {"name": "r²SCAN", "program": "dft", "known_error": "On oxides and halides that come out as metals without a U in our tests, it told rightly whether a magnet has a net moment or is an antiferromagnet in 25 of 44, and gave moments to 32 of 38 that have no magnetic order. Its competing phases and elements may have used any of our builds. Put on one zero, their energies agreed within 0.13 meV per atom in nine of ten, but about one magnetic run in fifty ended in another state."}, "notes": ["The moments are spins alone, and a site's is that within a sphere whose radius is about 0.4 of its atom's shortest bond. That holds only a third to three quarters of a 4d or 5d ion's spin.", "A label such as Os2 counts that element's sites, in the structure's order.", "The values with spin–orbit coupling rest on a further run, with no atom moved and the spins started along c. All the others leave it out.", "Without a U, r²SCAN can turn an insulating oxide or halide with moments into a metal.", "The magnetic orders were compared without spin–orbit coupling, which is strong on Os, and can change which is lowest.", "r²SCAN can give a metal moments that are too large, or that the real one lacks, and can choose the wrong order."], "caution": "Some of these results are doubtful; see the notes after them.", "values": {"magnetic_order": "antiferromagnetic", "kind_of_order_is_decided_in_this_method": true, "net_moment_μB_per_formula_unit": 0.0, "site_moments_μB": {"Os2": [0.59, -0.59]}, "with_spin_orbit": {"sizes_of_spin_moments_μB": {"Os": {"from": 0.0, "to": 0.57}}}, "without_it_on_the_same_k_points": {"sizes_of_spin_moments_μB": {"Os": {"from": 0.0, "to": 0.61}}}, "list_of_orders": [{"order": "the ground state's order (spins opposed in all of the Os2–Os2 pairs at 3.60 Å, none at 6.24 Å and none at 7.43 Å)", "energy_meV_per_magnetic_atom": -62}, {"order": "spins opposed in all of the Os2–Os2 pairs at 3.60 Å, all at 6.24 Å and none at 7.43 Å", "energy_meV_per_magnetic_atom": -51}, {"order": "spins opposed in half of the Os2–Os2 pairs at 3.60 Å, half at 6.24 Å and none at 7.43 Å (0.5 μB on Os)", "energy_meV_per_magnetic_atom": -10.7}, {"order": "spins opposed in half of the Os2–Os2 pairs at 3.60 Å, half at 6.24 Å and all at 7.43 Å (0.4 μB on Os)", "energy_meV_per_magnetic_atom": -5.5}, {"order": "parallel spins (0.2 μB on Os)", "energy_meV_per_magnetic_atom": 0}]}, "structure": {"cell": {"a": 7.237, "b": 10.001, "c": 7.422}, "sites": [["Na", "4a", 0, 0, 0], ["Na", "4c", 0.25, 0.25, 0.25], ["Os", "4b", 0, 0, 0.5], ["Os", "4d", 0.25, 0.25, 0.75], ["O", "4e", 0, 0.25, 0.8204], ["O", "8h", 0, 0.0801, 0.2859], ["O", "16j", 0.2059, 0.1177, 0.5711]], "relaxed_in": "r²SCAN", "starting_structure": "a calculated one from the Alexandria database"}, "ground_state": {"method": "r²SCAN", "program": "dft", "energy_above_hull_meV_per_atom": 0}, "notes_on_the_results": {"notes": ["By their coarse meshes of k-points, the list's energies can be several meV off.", "Spins are opposed in all of the Os2–Os2 pairs at 3.62 Å. The spins form alternating (100) layers, 3.6 Å apart. The pairs that O bridges at over 140° are Os–O–Os at 3.62 Å (148°), all opposed.", "This is the lowest state found from ten collinear starts. The list's distances and energies, per magnetic atom, are from rougher runs with fewer k-points, on the structure relaxed from parallel spins. With the two compared states relaxed and with the full k-points, this state lies 73 meV per magnetic atom below parallel spins. The list leaves out further states, from +1.2 up. The atoms that count as magnetic here are half of the Os."]}}